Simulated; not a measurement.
{"formula": "BiHfSnO6", "space_group": "P4_2nm", "property": "electric field gradients and quadrupole couplings", "method": {"name": "r²SCAN", "program": "dft", "known_error": "In our tests on 74 crystals, 83 quadrupole couplings of various elements lay typically 10% from the measured ones, and within 25% four times in five, though small ones can be far off."}, "notes": ["The gradients are for atoms at rest. Vzz is the tensor's principal value of largest size. A coupling is the size of eQVzz/h, for the isotope's tabulated quadrupole moment Q (Stone, IAEA, INDC(NDS)-0833, 2021, and for Bi arXiv:2503.19488). A site's number counts its element's sites in the structure's order. The gradients are calculated with harder PAW data than usual, which can change the gradients at elements other than Bi by about a tenth.", "Spin–orbit coupling is left out, which can move the gradients at and beside Bi, Hf and Sn. In our tests it moved some heavy elements' by next to nothing, and Bi's in Bi₂Se₃ by over half."], "caution": "Some of these results are doubtful; see the notes after them.", "structure": {"cell": {"a": 4.894, "c": 10}, "sites": [["Bi", "2a", 0, 0, 0], ["Hf", "2a", 0, 0, 0.3308], ["Sn", "2a", 0, 0, 0.6694], ["O", "4c", 0.1806, 0.1806, 0.5029], ["O", "4c", 0.1987, 0.1987, 0.824], ["O", "4c", 0.2023, 0.2023, 0.1794]], "relaxed_in": "r²SCAN", "starting_structure": "a calculated one from the Alexandria database"}, "values": {"sites": {"Bi": {"Vzz_1e21_V_per_m2": 14.0, "asymmetry": 0.12, "Vzz_axis": "at right angles to c", "isotope": "209Bi", "quadrupole_coupling_size_MHz": 143, "highest_NQR_line_MHz": 23.8}, "Hf": {"Vzz_1e21_V_per_m2": 13.8, "asymmetry": 0.41, "isotope": "177Hf", "quadrupole_coupling_size_MHz": 1125, "highest_NQR_line_MHz": 237}, "Sn": {"Vzz_1e21_V_per_m2": 6.99, "asymmetry": 0.5}, "O1": {"Vzz_1e21_V_per_m2": 8.56, "asymmetry": 0.87, "isotope": "17O", "quadrupole_coupling_size_MHz": 5.3, "highest_NQR_line_MHz": 1.43}, "O2": {"Vzz_1e21_V_per_m2": -7.6, "asymmetry": 0.72, "isotope": "17O", "quadrupole_coupling_size_MHz": 4.7, "highest_NQR_line_MHz": 1.3}, "O3": {"Vzz_1e21_V_per_m2": -7.47, "asymmetry": 0.83, "isotope": "17O", "quadrupole_coupling_size_MHz": 4.62, "highest_NQR_line_MHz": 1.26}}}, "ground_state": {"method": "r²SCAN", "program": "dft", "energy_above_hull_meV_per_atom": 104, "magnetic_order": "none"}, "notes_on_the_results": {"notes": ["Among the atoms of Bi, Vzz lies along 2 different directions.", "By Löwdin's projections, Bi's p orbital along the axis of Vzz holds 0.51 electrons, and the two across it 0.53 each on average. These counts move charge from anions to cations, so they compare only between sites with like neighbours, and to about 0.03 electron. In our tests an imbalance of under 0.2 electron followed the gradient poorly.", "At Hf, Sn, O1, O2 and O3, a coarser mesh of k-points may change the gradient by up to a quarter, or by 0.04 × 10²¹ V/m² where it is small.", "Where the asymmetry is near 1, Vzz's sign and axis say little.", "The remaining notes are on the crystal's structure and ground state.", "By the formula's charges, its Bi has a partly filled s shell, so in the real crystal those ions may split into two valences and open a gap. In our tests BaBiO₃, SrBiO₃ and BiO₂ were metals with one Bi site, but had gaps in lower forms with two."]}, "run_times": {"this_property": ["r²SCAN single point with electric field gradients (18 atoms, 810 k-points, 800 eV cutoff): 67 s on 16 vCPUs (AMD EPYC).", "r²SCAN single point with electric field gradients (18 atoms, 384 k-points, 800 eV cutoff): 2.0 min on 4 vCPUs (AMD EPYC).", "r²SCAN single point (18 atoms, 384 k-points): 69 s on 4 vCPUs (AMD EPYC).", "Together these used 31 vCPU-minutes."]}}